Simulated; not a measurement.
{"formula": "BaMgS2", "space_group": "Pnma", "property": "Bader charges", "method": {"name": "r²SCAN+rVV10, with Bader's analysis of the density", "program": "our DFT code", "known_error": "In our tests on over 100 crystals, our DFT code's and VASP's mean charges of an element differed by 0.01 e in the median, and by about 0.3 e at most, in perchlorates, where our DFT code's match a calculation with all the electrons."}, "notes": ["A Bader charge is not an oxidation state: in a salt it's usually smaller, and in an alloy it also counts how the atoms share the space.", "Our own script averages the atoms' charges, and gives any maximum of the density on a bond between two like atoms of a non-metal or metalloid to those atoms.", "The remaining notes are on the crystal's structure and ground state.", "The gap in r²SCAN+rVV10 is typically 20 to 30% too narrow, by our tests."], "values": {"mean_charges_e": {"Ba": 1.49, "Mg": 1.67, "S": -1.58}, "mean_basin_volumes_Å3": {"Ba": 26.5, "Mg": 6.2, "S": 35.6}}, "structure": {"cell": {"a": 7.192, "b": 4.126, "c": 14.019}, "sites": [["Ba", "4c", 0.1885, 0.25, 0.1308], ["Mg", "4c", 0.2917, 0.25, 0.8666], ["S", "4c", 0.0515, 0.25, 0.7421], ["S", "4c", 0.2543, 0.25, 0.4584]], "relaxed_in": "r²SCAN+rVV10", "starting_structure": "a calculated one from the Open Quantum Materials Database"}, "ground_state": {"method": "r²SCAN+rVV10", "program": "our DFT code", "energy_above_hull_meV_per_atom": 19, "magnetic_order": "none"}, "run_times": {"this_property": ["Our DFT code, r²SCAN+rVV10 single point with Bader charges (16 atoms, 96 k-points): 12 s on 16 vCPUs (AMD EPYC)."]}}